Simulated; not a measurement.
{"formula": "FeCo2Pt", "space_group": "I4/mmm", "property": "plasma frequency and Fermi velocity", "method": {"name": "r²SCAN", "program": "The DFT code and BoltzTraP2 26.3.1", "known_error": "In our tests on 28 metals, its plasma frequencies missed the measured ones by 13% in the median and were mostly too high, most of all in the magnets Fe and FeSn, at 1.7 and 2.6 times the measured."}, "notes": ["BoltzTraP2 interpolated the bands from 905 irreducible k-points. The sums over the Fermi surface are at 300 K, without spin–orbit coupling. The plasma frequency is Drude's, unscreened. All electrons are taken to have one mean free path λ, which isn't calculated. Correlations that make electrons heavier are left out.", "These are the figures of the magnetic order that is given, and can change much with that order.", "The remaining notes are on the crystal's structure and ground state.", "r²SCAN puts the magnetic metals Cr, Fe and Co too low in energy beside many of their compounds, so one that has been made can seem unstable, most of all where that element is among its competing phases.", "r²SCAN can give a metal moments that are too large, or that the real one lacks, and can choose the wrong order."], "values": {"plasma_frequency_eV": 6.27, "rms_fermi_velocity_1e5_m_per_s": 5.09, "resistivity_times_mean_free_path_1e-16_ohm_m2": 8.22, "lowest_plasma_frequency_eV": 6.07, "highest_plasma_frequency_eV": 6.64, "resistivity_times_mean_free_path_along_best_axis_1e-16_ohm_m2": 7.06, "resistivity_times_mean_free_path_along_worst_axis_1e-16_ohm_m2": 8.95, "spin_polarisation_of_current_percent": 50}, "structure": {"cell": {"a": 3.668, "c": 7.387}, "sites": [["Fe", "2a", 0, 0, 0], ["Co", "4d", 0, 0.5, 0.25], ["Pt", "2b", 0, 0, 0.5]], "relaxed_in": "r²SCAN", "starting_structure": "a calculated one from the Alexandria database"}, "ground_state": {"method": "r²SCAN", "program": "dft", "energy_above_hull_meV_per_atom": 99, "magnetic_order": "ferromagnetic"}, "notes_on_the_results": {"notes": ["The plasma frequency is 6.07 eV in the ab plane and 6.64 along c, with a root mean square of 6.27.", "The resistivity times λ is 8.95 × 10⁻¹⁶ Ω m² in the ab plane and 7.06 along c, with a harmonic mean of 8.22.", "The mean plasma frequency is 5.43 eV for the majority spin and 3.13 eV for the minority spin, which add in squares. In these sums the two spins have 0.12 and 0.60 states per eV and atom, with root-mean-square velocities of 10.6 and 2.79 × 10⁵ m/s. With one relaxation time, the current's spin polarisation is 50%, in favour of the majority spin."]}, "run_times": {"this_property": ["r²SCAN single point with band energies, 6 runs (4 atoms, 4,500 k-points, spin-polarised): from 11 s (bands at 330 k-points) to 14 s (bands at 320 k-points) on 16 vCPUs, summing to 73 s.", "BoltzTraP2, band interpolation and Boltzmann transport, 3 runs (4 atoms, 11 bands): from 14 s (330 irreducible k-points) to 18 s (905 irreducible k-points) on 4 vCPUs (AMD EPYC), summing to 47 s.", "Together these used 23 vCPU-minutes."]}}